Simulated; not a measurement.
{"formula": "C14H13BN6ORuS", "space_group": "P-1", "property": "band gap", "method": {"name": "HSE06, without phonons or spin–orbit coupling, but for the values that name the coupling", "program": "dft", "known_error": ""}, "notes": ["If this gap lies between the filled and the empty d levels of Ru, excitations within that shell can absorb light far below it.", "Coordinates of k are in the reciprocal axes of the conventional cell."], "values": {"band_gap_eV": 3.63, "gap_type": "indirect, but nearly direct", "valence_top_at": "Γ", "conduction_bottom_at": "zone-boundary point k = (0.5, 0.5, 0)", "least_direct_gap_eV": 3.66, "least_direct_gap_at": "zone-boundary point k = (0.5, 0.5, 0)", "band_gap_with_spin_orbit_eV": 3.63}, "structure": {"cell": {"a": 8.823, "b": 9.555, "c": 10.069, "alpha": 74.07, "beta": 77.86, "gamma": 78.75}, "sites": [["Ru", "2i", 0.1658, 0.3078, 0.0909], ["B", "2i", 0.3675, 0.1031, 0.3216], ["C", "2i", 0.0212, 0.0165, 0.2384], ["C", "2i", 0.0502, 0.8879, 0.3423], ["C", "2i", 0.0683, 0.6278, 0.8531], ["C", "2i", 0.1382, 0.2667, 0.9321], ["C", "2i", 0.154, 0.656, 0.7209], ["C", "2i", 0.1609, 0.4671, 0.3361], ["C", "2i", 0.1842, 0.9024, 0.3853], ["C", "2i", 0.2173, 0.4357, 0.4625], ["C", "2i", 0.3032, 0.2964, 0.474], ["C", "2i", 0.3205, 0.6161, 0.7117], ["C", "2i", 0.3405, 0.8802, 1.0046], ["C", "2i", 0.3674, 0.5553, 0.8376], ["C", "2i", 0.3799, 0.9274, 0.8608], ["C", "2i", 0.4754, 0.7904, 0.0471], ["O", "2i", 0.1253, 0.2415, 0.829], ["N", "2i", 0.1309, 0.1018, 0.2203], ["N", "2i", 0.2096, 0.3541, 0.276], ["N", "2i", 0.2305, 0.0312, 0.3108], ["N", "2i", 0.2976, 0.2499, 0.3608], ["N", "2i", 0.4119, 0.2173, 0.0636], ["N", "2i", 0.4716, 0.1325, 0.1776], ["H", "2i", 0.017, 0.2021, 0.62], ["H", "2i", 0.0705, 0.9475, 0.8245], ["H", "2i", 0.0875, 0.5632, 0.2864], ["H", "2i", 0.0973, 0.7082, 0.6306], ["H", "2i", 0.1963, 0.5025, 0.5367], ["H", "2i", 0.2499, 0.8322, 0.4637], ["H", "2i", 0.2304, 0.9058, 0.0695], ["H", "2i", 0.3145, 0.9997, 0.783], ["H", "2i", 0.3667, 0.2269, 0.5546], ["H", "2i", 0.4028, 0.6332, 0.6143], ["H", "2i", 0.4402, 0.0236, 0.4086], ["H", "2i", 0.4845, 0.5193, 0.8615], ["H", "2i", 0.497, 0.7314, 0.1508], ["S", "2i", 0.2041, 0.5513, 0.9692]], "relaxed_in": "r²SCAN+rVV10", "starting_structure": "a measured one from the Crystallography Open Database"}, "ground_state": {"method": "r²SCAN+rVV10", "program": "dft", "energy_above_hull_meV_per_atom": 294, "band_gap_eV": 2.66, "magnetic_order": "none"}, "notes_on_the_results": {"notes": ["Spin–orbit coupling doesn't change the gap in r²SCAN on this structure, and so is taken not to change HSE06's."]}, "run_times": {"this_property": ["HSE06 single point with band energies (74 atoms, 12 k-points, bands at 8 k-points): 53 s on 32 vCPUs (Intel Xeon).", "r²SCAN single point, 2 runs (74 atoms): 16 s (12 k-points) and 40 s (60 k-points) on 16 vCPUs (Intel Xeon).", "r²SCAN single point with band energies, 2 runs (74 atoms, 12 k-points): 17 s (bands at 69 k-points) and 47 s (bands at 45 k-points) on 16 vCPUs.", "r²SCAN+SOC single point with band energies (74 atoms, 12 k-points, with a search for the band edges over many further k-points): 62 s on 16 vCPUs (Intel Xeon).", "Together these used 77 vCPU-minutes.", "Of these, the runs added for a study of the band edges with spin–orbit coupling (methods run: r²SCAN, r²SCAN+SOC) used 49 vCPU-minutes.", "A calculation may also rest on runs that weren't added for it."]}}